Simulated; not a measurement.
{"formula": "MgCdMnTe3", "space_group": "P3m1", "property": "magnetic ordering temperature, exchange couplings and magnons", "method": {"name": "r²SCAN linear response, with a classical Monte Carlo", "program": "The DFT code and UppASD 6.0.2", "known_error": "On insulators it came within a fifth of the measured ordering temperature for 10 of 16 in our first test, but within a quarter for only 3 of 11 in a second, where it gave 0.5 to 5 times the measured one."}, "notes": ["These values belong to the calculated collinear order, which may well not be the real one, and another order would have others.", "The spins are turned slightly, with all the electrons free to relax, and the energy is mapped on E = −Σ J e·e over pairs of unit vectors, so a positive J favours parallel spins.", "The response is on a k-mesh of 72 points, with 132 empty bands and a smearing of 0.05 eV.", "The model leaves out anisotropy, which can hold a collinear order against a small gain.", "The Curie–Weiss temperature is much rougher than an ordering temperature, and can have the wrong sign where couplings compete.", "A coupling's neighbours are the number of such pairs that an atom of its first site has, on average.", "With the same couplings, quantum spins S would have mean-field and Curie–Weiss temperatures (S + 1)/S times as large as these classical ones.", "For Cr, Mn, Fe and Ni, r²SCAN's couplings are about 1.1 to 1.7 times too strong (judging by Alaei et al., arXiv:2504.15764). Classical spins order too low, which partly hides that in the temperature.", "The values leave out spin–orbit coupling.", "The remaining notes are on the crystal's structure and ground state.", "A non-collinear magnetic order, of which none was calculated, may be lower.", "Without a U, the gap in r²SCAN+rVV10 of a compound with moments on an open d shell can be several times too narrow.", "With spin–orbit coupling a gap in r²SCAN+rVV10 is usually too narrow, so it needn't be nearer the real one than the gap without.", "r²SCAN+rVV10 can choose the wrong magnetic order, or give one to a crystal that really has none."], "caution": "Some of these results are doubtful; see the notes after them.", "structure": {"cell": {"a": 4.539, "c": 11.095}, "sites": [["Mg", "1a", 0, 0, 0], ["Cd", "1b", "1/3", "2/3", 0.342], ["Mn", "1c", "2/3", "1/3", 0.6702], ["Te", "1a", 0, 0, 0.251], ["Te", "1b", "1/3", "2/3", 0.5963], ["Te", "1c", "2/3", "1/3", 0.9163]], "relaxed_in": "r²SCAN+rVV10", "starting_structure": "a calculated one, made by putting other elements into a structure from the Materials Project or the Crystallography Open Database and relaxing it with the learned potential PET-OMat"}, "values": {"neel_temperature_K": null, "mean_field_temperature_K": null, "curie_weiss_temperature_K": -234, "model_keeps_the_order": false, "magnon_bandwidth_meV": null, "mean_spins_with_what_they_induce_μB": {"Mn": 4.91}, "chief_couplings": [{"pair": "Mn–Mn", "distance_Å": 4.54, "neighbours": 6, "spins": "67% opposed", "J_meV": -10.2}, {"pair": "Mn–Mn", "distance_Å": 7.86, "neighbours": 6, "spins": "67% opposed", "J_meV": 0.17}, {"pair": "Mn–Mn", "distance_Å": 9.08, "neighbours": 6, "spins": "parallel", "J_meV": -0.07}]}, "ground_state": {"method": "r²SCAN+rVV10", "program": "dft", "energy_above_hull_meV_per_atom": 17, "magnetic_order": "antiferromagnetic"}, "notes_on_the_results": {"notes": ["In this calculation it is an insulator.", "All of one atom's couplings add up to: Mn +18.4 meV. In such a sum each counts as positive where it favours this order. The model fades them out between 7 and 14 Å, and each sum is of the faded ones, though the chief couplings are given whole. Pairs that the crystal's symmetry relates have different couplings in this order, which no Heisenberg model on a rigid lattice would give. One cause may be that the order strains the cell, so that the pairs' lengths differ from those listed by up to 0.02 Å. The couplings are therefore averaged, and then add up to: Mn +19.7 meV. In the model, parallel spins lie 40 meV per spin above this order, with the structure held.", "Cooled in UppASD, the model ends in a spiral or canted state, 6.0 meV per spin below this order. That gain is 37.8% of the cooled state's energy. In that state the Mn–Mn pairs at 4.54 Å that are parallel in this order have a mean cosine of −0.50, and the Mn–Mn pairs at 4.54 Å that are opposed in this order have a mean cosine of −0.50. That is for the averaged couplings. With those that were calculated, a small turn lowers this order's energy markedly, so a canted state or another order may lie lower.", "In a classical Monte Carlo (UppASD) the cooled state orders at 40 K, against 123 K in mean field. Since that state isn't the collinear order that was calculated, neither of its temperatures is given as a value. Couplings from small turns may not hold so far from the calculated order, so they suggest only that turning some spins would lower it. In one direction its order has next to no stiffness, since its layers or chains are hardly coupled or since couplings cancel, and a lone layer or chain of such spins never quite orders. So the Monte Carlo's figure is only an estimate: the temperature at which the order spreads across the finite sample that was simulated, or across one of its layers. Whether and where the real crystal orders would depend on its anisotropy and on quantum fluctuations, which are left out.", "The remaining notes are on the crystal's structure and ground state.", "In its magnetic order, a distortion strains the crystal by up to 0.2%, which is averaged out in the structure that is given."]}, "run_times": {"this_property": ["r²SCAN single point (12 atoms, 36 k-points, spin-polarised, light settings): 20 s on 4 vCPUs (Intel Xeon).", "r²SCAN single point with exchange couplings (12 atoms, 72 k-points, spin-polarised): 6.5 min on 32 vCPUs (Intel Xeon).", "UppASD, classical Heisenberg Monte Carlo temperature scan with the model's ground state (2 spins and 62 couplings per cell, supercells of some thousands of spins): 46 s on 16 vCPUs (Intel Xeon).", "Together these used 3.7 vCPU-hours."]}}